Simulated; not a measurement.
{"formula": "HfMn2Al5", "space_group": "I4/mmm", "property": "plasma frequency and Fermi velocity", "method": {"name": "r²SCAN", "program": "The DFT code and BoltzTraP2 26.3.1", "known_error": "In our tests on 28 metals, its plasma frequencies missed the measured ones by 13% in the median and were mostly too high, most of all in the magnets Fe and FeSn, at 1.7 and 2.6 times the measured."}, "notes": ["BoltzTraP2 interpolated the bands from 387 irreducible k-points. The sums over the Fermi surface are at 300 K, without spin–orbit coupling. The plasma frequency is Drude's, unscreened. All electrons are taken to have one mean free path λ, which isn't calculated. Correlations that make electrons heavier are left out.", "These are the figures of the magnetic order that is given, and can change much with that order.", "The remaining notes are on the crystal's structure and ground state.", "r²SCAN can give a metal moments that are too large, or that the real one lacks, and can choose the wrong order."], "values": {"plasma_frequency_eV": 3.2, "rms_fermi_velocity_1e5_m_per_s": 4.26, "resistivity_times_mean_free_path_1e-16_ohm_m2": 22.5, "lowest_plasma_frequency_eV": 2.22, "highest_plasma_frequency_eV": 3.59, "resistivity_times_mean_free_path_along_best_axis_1e-16_ohm_m2": 18.6, "resistivity_times_mean_free_path_along_worst_axis_1e-16_ohm_m2": 38.7, "spin_polarisation_of_current_percent": -8}, "structure": {"cell": {"a": 3.957, "c": 15.503}, "sites": [["Hf", "2a", 0, 0, 0], ["Mn", "4e", 0, 0, 0.2431], ["Al", "2b", 0, 0, 0.5], ["Al", "8g", 0, 0.5, 0.1375]], "relaxed_in": "r²SCAN", "starting_structure": "a calculated one from the Open Quantum Materials Database"}, "ground_state": {"method": "r²SCAN", "program": "dft", "energy_above_hull_meV_per_atom": 0, "magnetic_order": "ferromagnetic"}, "notes_on_the_results": {"notes": ["The plasma frequency is 3.59 eV in the ab plane and 2.22 along c, with a root mean square of 3.20.", "The resistivity times λ is 18.6 × 10⁻¹⁶ Ω m² in the ab plane and 38.7 along c, with a harmonic mean of 22.5.", "The mean plasma frequency is 2.17 eV for the majority spin and 2.35 eV for the minority spin, which add in squares. In these sums the two spins have 0.12 and 0.21 states per eV and atom, with root-mean-square velocities of 4.76 and 3.94 × 10⁵ m/s. With one relaxation time, the current's spin polarisation is 8%, in favour of the minority spin."]}, "run_times": {"this_property": ["r²SCAN single point with band energies, 5 runs (8 atoms, 784 k-points, spin-polarised): from 10 s (bands at 65 k-points) to 20 s (bands at 320 k-points) on 16 vCPUs (AMD EPYC), summing to 81 s.", "BoltzTraP2, band interpolation and Boltzmann transport, 3 runs (8 atoms, 10 bands): from 6 s (65 irreducible k-points) to 8 s (387 irreducible k-points) on 4 vCPUs (Intel Xeon), summing to 20 s.", "Together these used 23 vCPU-minutes."]}}